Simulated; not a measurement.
{"formula": "Sc2MgSiC", "space_group": "P4/mmm", "property": "electric field gradients and quadrupole couplings", "method": {"name": "r²SCAN", "program": "dft", "known_error": "In our tests on 74 crystals, 83 quadrupole couplings of various elements lay typically 10% from the measured ones, and within 25% four times in five, though small ones can be far off."}, "notes": ["The gradients are for atoms at rest. Vzz is the tensor's principal value of largest size. A coupling is the size of eQVzz/h, for the isotope's tabulated quadrupole moment Q (Stone, IAEA, INDC(NDS)-0833, 2021)."], "caution": "Some of these results are doubtful; see the notes after them.", "values": {"sites": {"Sc": {"Vzz_1e21_V_per_m2": -12.3, "asymmetry": 0.09, "Vzz_axis": "at right angles to c (towards a neighbouring C)", "isotope": "45Sc", "quadrupole_coupling_size_MHz": 65.4, "highest_NQR_line_MHz": 14.0}, "Mg": {"Vzz_1e21_V_per_m2": -5.09, "asymmetry": 0.0, "isotope": "25Mg", "quadrupole_coupling_size_MHz": 24.5, "highest_NQR_line_MHz": 7.35}, "Si": {"Vzz_1e21_V_per_m2": -0.27, "asymmetry": 0.0}, "C": {"Vzz_1e21_V_per_m2": 1.28, "asymmetry": 0.0}}}, "structure": {"cell": {"a": 4.457, "c": 4.223}, "sites": [["Sc", "2e", 0, 0.5, 0.5], ["Mg", "1a", 0, 0, 0], ["Si", "1c", 0.5, 0.5, 0], ["C", "1b", 0, 0, 0.5]], "relaxed_in": "r²SCAN", "starting_structure": "a calculated one from the Alexandria database"}, "ground_state": {"method": "r²SCAN", "program": "dft", "energy_above_hull_meV_per_atom": 23, "magnetic_order": "none"}, "notes_on_the_results": {"notes": ["Among the atoms of Sc, Vzz lies along 2 different directions.", "At Mg, Si and C, a coarser mesh of k-points may change the gradient by up to a quarter, or by 0.04 × 10²¹ V/m² where it is small."]}, "run_times": {"this_property": ["r²SCAN single point with electric field gradients, 2 runs (5 atoms): 10 s (2,178 k-points) and 16 s (4,536 k-points) on 4 vCPUs (AMD EPYC)."]}}